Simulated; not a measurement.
{"series": "Ni(CH2CHCH2)(Cp)* → Ni(CH2CHCH)(Cp)* + H* (Cp is cyclopentadienyl, C5H5) on NiSi(111)", "what_changes": "the layer that covers the face", "about": "These values are gathered from the members' own records, and the series may have further members that aren't given here. A pair of members is compared in the methods that have both. The methods disagree on it if two put it in opposite orders, each by more than any stated margin, and it's otherwise too close to tell if one is within that margin. Signs are counted likewise. A percentage is null where the mean size is within the margin. Agreement between methods doesn't show that they're right.", "quantities": [{"quantity": "the top above the free molecule, in eV", "methods_and_checks": ["Plane-wave PAW DFT. rev-vdW-DF2 made the structures and vibrations, from starts that learned potentials proposed, and r²SCAN+rVV10, optB88-vdW and RPBE are single points on those structures. optB88-vdW is close kin to rev-vdW-DF2, so their agreement shows little. RPBE has no dispersion, so it binds large fragments too weakly, to the slab and to each other. A star marks what is adsorbed. Energies are electronic, with no zero-point energy unless they say so. PET-MAD ran with D3 dispersion. A covered cell keeps its whole layer, and no barrier to getting through that is counted. Against 15 barriers of small molecules on Ru, Rh, Ir and NiAl, derived from measurements (three are those of functionals that match molecular beams, one of them RPBE), the mean absolute error was 0.41 eV (46% of the mean size) in rev-vdW-DF2, 0.50 (55%) in r²SCAN+rVV10, 0.35 (39%) in optB88-vdW and 0.16 (18%) in RPBE. On average rev-vdW-DF2 put the 7 from the gas 0.56 eV (77%) too low, the 5 splittings on the surface 0.29 eV (31%) too low and the 3 recombinations 0.28 eV (22%) too high. In rev-vdW-DF2, 29 differences between them of over 0.2 eV (0.87 on average) were 58% off, and 86% had the right sign. So rev-vdW-DF2 missed our pass mark (0.2 eV and 25%, with differences under 50% off and 85% right in sign). RPBE met it. Trends between faces are barely tested. No measured case had a halogen, a precursor or a large ligand, or was on Mo or a silicide. That check is of clean faces. Among spectators only two values were checked, water's binding among O on Ru and CO's barrier to burning among O on Rh (with 0.44 of a layer, against the measured 0.5), and the mean absolute error was 0.18 eV (20% of the mean size) in rev-vdW-DF2, 0.33 (37%) in r²SCAN+rVV10, 0.18 (21%) in optB88-vdW and 0.27 (30%) in RPBE. These are too few for a pass."], "members": [{"member": "none", "rev-vdW-DF2": -0.68, "r²SCAN+rVV10": -0.9, "optB88-vdW": -0.63, "RPBE": 0.86}, {"member": "CH2CHCH2*, 2 in the cell, or 1.7 a nm²", "note": "Its own record lists doubts.", "rev-vdW-DF2": -0.73, "r²SCAN+rVV10": -0.9, "optB88-vdW": -0.79, "RPBE": 0.93}, {"member": "(Cp)*, 3 in the cell, or 1.9 a nm² (Cp is cyclopentadienyl, C5H5)", "note": "Its own record lists doubts.", "rev-vdW-DF2": -1.13, "r²SCAN+rVV10": -1.35, "optB88-vdW": -1.28, "RPBE": 0.7}, {"member": "H*, 3 in the cell, or 2.6 a nm²", "note": "Its own record lists doubts. ", "rev-vdW-DF2": -0.1, "r²SCAN+rVV10": -0.3, "optB88-vdW": -0.05, "RPBE": 1.54}, {"member": "N(CH3)2*, 3 in the cell, or 2.6 a nm²", "note": "Its own record lists doubts. ", "rev-vdW-DF2": -0.06, "r²SCAN+rVV10": -0.16, "optB88-vdW": -0.19, "RPBE": 2.12}, {"member": "Si*, 3 in the cell, or 2.6 a nm²", "note": "Its own record lists doubts.", "rev-vdW-DF2": -0.69, "r²SCAN+rVV10": -0.82, "optB88-vdW": -0.77, "RPBE": 0.7}, {"member": "CH3*, 4 in the cell, or 3.5 a nm²", "note": "Its own record lists doubts. ", "rev-vdW-DF2": -0.24, "r²SCAN+rVV10": -0.3, "optB88-vdW": -0.38, "RPBE": 1.63}, {"member": "I*, 5 in the cell, or 4.3 a nm²", "note": "Its own record lists doubts. ", "rev-vdW-DF2": 0.2, "r²SCAN+rVV10": 0.12, "optB88-vdW": 0.04, "RPBE": 1.81}, {"member": "Cl*, 6 in the cell, or 5.2 a nm²", "note": "Its own record lists doubts. ", "rev-vdW-DF2": -0.01, "r²SCAN+rVV10": -0.12, "optB88-vdW": -0.11, "RPBE": 1.72}, {"member": "Ni*, 9 in the cell, or 7.8 a nm²", "note": "Its own record lists doubts.", "r²SCAN+rVV10": -3.18, "optB88-vdW": -2.63, "RPBE": -0.73}]}]}